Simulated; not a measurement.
{"formula": "SrF2", "space_group": "Fm-3m", "property": "the elastic constants, and the bulk, shear and Young's moduli", "method": {"name": "small strains, starting from the crystal as relaxed in MS2", "program": "VASP 6.6.1", "run_in": "MS2", "as_run": ["VASP strained the relaxed crystal, in MS2."], "in_general": "The cell is strained slightly along each independent direction, its atoms are relaxed, and the elastic constants are read from the stresses, in the ground state's own method and magnetic order. The moduli are Hill's means for a dense polycrystal at 0 K. They say how a perfect crystal gives at first, and nothing of when it yields or breaks. Our DFT code, VASP or ABINIT gives the forces and stresses, and our own scripts fit the constants to them. Outside our DFT code they also relax the atoms, and they correct VASP's stress for its cutoff."}, "notes": ["VASP strained the relaxed crystal, in MS2."], "values": {"bulk_modulus_in_GPa": 75, "shear_modulus_in_GPa": 37, "Young's_modulus_in_GPa": 94}, "structure": {"cell": {"a": 5.79}, "sites": [["Sr", "4a", 0, 0, 0], ["F", "8c", 0.25, 0.25, 0.25]], "relaxed_in": "MS2", "starting_structure": "a measured one from the Crystallography Open Database"}, "notes_on_the_results": {"notes": ["Elastic constants in GPa (atoms relaxed under strains of about 1%): C₁₁ = 129, C₁₂ = 48.0, C₄₄ = 34.3.", "A polycrystal, by Hill's mean: bulk modulus 74.9 GPa, shear modulus 36.6 GPa, Young's modulus 94.3 GPa, Poisson's ratio 0.29."]}, "run_times": {"this_calculation": ["The learned potential PET-OMat, finite-difference Hessian to precondition DFT's relaxation, 2 runs (3 atoms): 11 s each on 4 vCPUs (AMD EPYC).", "VASP, MS2 relaxation in a fixed cell for the elastic constants, 2 runs (3 atoms, 7×7×7 k-mesh, 2 steps): 50 to 57 s each on 4 vCPUs (AMD EPYC).", "Together these used 8.6 vCPU-minutes."]}}